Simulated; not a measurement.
{"formula": "Na2PuGeS4", "space_group": "P2/m", "property": "band gap", "method": {"name": "HSE06, without phonons or spin–orbit coupling", "program": "our DFT code", "known_error": "We have no test on such magnets, and in our tests on four magnetic dioxides of actinides HSE06 missed the measured gap by 0.3 eV on average."}, "notes": ["Whether the gap is direct is judged in the zone of the magnetic cell, which is twice as large as the crystal's primitive cell and folds its bands.", "Spin–orbit coupling, which is left out, splits a partly filled f shell, and may change this gap markedly.", "The remaining notes are on the crystal's structure and ground state.", "A partly filled 5f shell has several states in r²SCAN, and a calculation can end in one that is up to 0.1 eV per atom above the lowest, with another gap and another ranking of the magnetic orders.", "r²SCAN puts the filled 5f levels of plutonium too high and the empty ones too low, so the real gap may be much wider than r²SCAN's.", "r²SCAN can choose the wrong magnetic order, or give one to a crystal that really has none."], "caution": "The crystal's structure or ground state is in some doubt; see the notes after the results.", "values": {"band_gap_eV": 0.94, "gap_type": "indirect", "least_direct_gap_eV": 1.03, "band_gap_with_spin_orbit_eV": null}, "structure": {"cell": {"a": 6.868, "b": 3.979, "c": 6.879, "beta": 108.92}, "sites": [["Na", "1a", 0, 0, 0], ["Na", "1e", 0.5, 0.5, 0], ["Pu", "1f", 0, 0.5, 0.5], ["Ge", "1g", 0.5, 0, 0.5], ["S", "2m", 0.2421, 0, 0.7248], ["S", "2n", 0.2547, 0.5, 0.2797]], "relaxed_in": "r²SCAN", "starting_structure": "a calculated one from the Alexandria database"}, "ground_state": {"method": "r²SCAN", "program": "our DFT code", "energy_above_hull_meV_per_atom": 101, "band_gap_eV": 0.45, "band_gap_with_spin_orbit_eV": 0.46, "magnetic_order": "antiferromagnetic"}, "repeats": [{"of": "relaxation and ground state", "report": ["Where the record gives no value, any figure that this repeat has for it isn't a value either.", "VASP relaxed Na₂PuGeS₄ again in r²SCAN, from our DFT code's structure but with its own starting spins, with VASP's own PAW files and energies of the elements. Our DFT code's values are in brackets.", "It has space group P2/m, with a = 6.864 Å (6.868 Å), b = 3.974 Å (3.979 Å), c = 6.866 Å (6.879 Å), β = 108.94° (108.92°), and no atom shifted by more than 0.007 Å within the cell.", "Formation energy: −1.308 eV per atom (−1.296).", "Volume: 22.14 Å³ per atom (22.23).", "Gap in HSE06: 1.08 eV (0.94).", "Gap in r²SCAN: 0.47 eV (0.45).", "Net moment: 0.00 μB per formula unit (0.00).", "Largest site moment: 4.07 μB (4.11).", "Magnetism: antiferromagnetic, with no net moment. Spins are opposed in all of the Pu–Pu pairs at 3.97 Å. The spins form alternating (110) layers, 3.4 Å apart. The moments within atomic spheres, whose radii are about 0.4 of each atom's shortest bond and so grow with it, are Pu ±4.07, S2 ±0.08 μB.", "This is the lowest state found from eight collinear starts. On the structure relaxed from parallel spins, rougher runs with fewer k-points give the states these energies in meV per Pu, by the share of Pu–Pu pairs that are opposed: this order (all at 3.96 Å, none at 6.86 Å and all at 6.88 Å), −233; all at 3.96 Å, all at 6.86 Å and all at 6.88 Å, −233; all at 3.96 Å, all at 6.86 Å and none at 6.88 Å, −230; none at 3.96 Å, all at 6.86 Å and all at 6.88 Å, −4.6; parallel, 0. With each relaxed and with the full k-points, this state lies 236 meV per Pu below parallel spins. The list leaves out further states, from −4.1 up.", "The fillings of the 5f orbitals in these states weren't compared, so some of the difference between them may not be a coupling of the spins. A test from parallel spins can end in the filling that they have here, and so can't rule that out."], "run_times": {"this_calculation": ["The learned potential PET-OMat, finite-difference Hessian to precondition DFT's relaxation, 4 runs: from 7 s to 13 s (both of those: 16 atoms) on 4 vCPUs (AMD EPYC), summing to 40 s."]}}], "notes_on_the_results": {"notes": ["HSE06 with spin–orbit coupling isn't set up here for magnets. The change that the coupling makes in r²SCAN would leave a gap of 0.94 eV, but what it does to this partly filled shell there needn't hold in HSE06.", "The remaining notes are on the crystal's structure and ground state.", "The ground state's moments on plutonium are the spins alone, without the orbital moments that spin–orbit coupling brings. The real moments on plutonium, and their order, may be quite different, or they may vanish.", "A run with spin–orbit coupling can settle in several states, so it was started both afresh and from the saved density of a run without the coupling. The start from the density gives the values with the coupling, since it ended 27 meV per Pu atom below the fresh start, which had a gap of 0.40 eV. These starts can't rule out a still lower state. Each run that read the density was on our DFT code, and its time includes a repeat of the run that saved it."]}, "run_times": {"this_property": ["Our DFT code, HSE06 single point with band energies, 2 runs (16 atoms, 3×3×3 k-mesh, bands at 6 k-points, spin-polarised): 8.0 to 12 min each on 16 vCPUs (Intel Xeon).", "Our DFT code, PBEsol+U single point, 2 runs (16 atoms, 9 k-points, spin-polarised): 11 to 16 s each on 4 vCPUs (Intel Xeon).", "Our DFT code, PBEsol+U search for the lowest filling of the orbitals (16 atoms, 9 k-points, spin-polarised, light settings): 40 s on 4 vCPUs (Intel Xeon).", "Together these used 5.5 vCPU-hours."]}}